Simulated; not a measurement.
{"formula": "Bi2Te2Se", "space_group": "R-3m", "property": "Seebeck coefficient against doping and temperature", "of": {"carriers": "holes"}, "method": {"name": "Boltzmann equation at a constant relaxation time, on r²SCAN's bands with spin–orbit coupling and without rVV10", "program": "The DFT code and BoltzTraP2 26.3.1", "known_error": "In our tests on 18 doped crystals with gaps under 1 eV in r²SCAN, it missed 76 measured coefficients by 24 μV/K in the median, and nine in ten by under 100. Our checks add no k-points between the lines that a note describes, so a value can occasionally be off by several times what they show, above all where many bands cross near an edge, as in a supercell."}, "notes": ["The undoped values hang on the gap, and the coefficient above all on the assumption that electrons and holes have the same relaxation time.", "Each mass is that of one parabolic band with as many holes and the same conductivity or Seebeck coefficient. Those are of the holes alone, and count the undoped crystal's own among them.", "The values without an axis are for grains of all orientations side by side.", "While one sign of carrier conducts, the coefficient depends on how the relaxation time changes with energy, and not on its length. The second set of values has scattering in proportion to the density of states, which in doped crystals missed measurements by more, nearly always falling short, and sometimes had the wrong sign.", "Doping only moves the Fermi level in the static crystal's bands, which is crude at 10²¹ per cm³. Phonon drag and polarons are left out, and whether the crystal can be so doped or so heated isn't calculated.", "The remaining notes are on the crystal's structure and ground state.", "The ground state's two gaps alone don't show whether spin–orbit coupling has inverted the bands.", "Without spin–orbit coupling, the gap in r²SCAN+rVV10 of a compound of Pb, Bi or Po can be far wider than the real one, as it is in PbTe and Bi₂Te₃.", "With spin–orbit coupling a gap in r²SCAN+rVV10 is usually too narrow, unless the bands are inverted, so it needn't be nearer the real one than the gap without."], "caution": "Some of these results are doubtful; see the notes after them.", "values": {"net_doping_per_cm3": [1e+18, 1e+19, 1e+20, 1e+21], "seebeck_coefficient_microvolt_per_K": {"300 K": [464, 332, 146, 34], "600 K": [12, 213, 218, 81], "900 K": [-5, 45, 231, 128]}, "seebeck_coefficient_with_scattering_by_density_of_states_microvolt_per_K": {"300 K": [103, 291, 111, 1], "600 K": [-197, -131, 149, 21], "900 K": [-147, -146, 8, 46]}, "seebeck_coefficient_by_axis_microvolt_per_K": {"a": {"300 K": [453, 329, 143, 32], "600 K": [-21, 185, 214, 77], "900 K": [-34, 13, 217, 121]}, "c": {"300 K": [527, 346, 159, 41], "600 K": [326, 373, 238, 95], "900 K": [260, 292, 290, 149]}}, "conductivity_over_relaxation_time_1e18_per_ohm_m_s": {"300 K": [0.11, 1.0, 9.0, 48], "600 K": [1.0, 1.2, 7.2, 46], "900 K": [3.4, 3.4, 6.5, 44]}, "conductivity_over_relaxation_time_by_axis_1e18_per_ohm_m_s": {"a": {"300 K": [0.14, 1.3, 11, 56], "600 K": [1.4, 1.6, 8.8, 54], "900 K": [4.6, 4.5, 8.0, 51]}, "c": {"300 K": [0.051, 0.48, 4.6, 32], "600 K": [0.29, 0.54, 4.0, 31], "900 K": [0.99, 1.1, 3.7, 30]}}, "undoped_seebeck_coefficient_microvolt_per_K": {"300 K": -26, "600 K": -15, "900 K": -11}, "undoped_seebeck_coefficient_with_scattering_by_density_of_states_microvolt_per_K": {"300 K": -370, "600 K": -198, "900 K": -147}, "undoped_seebeck_coefficient_by_axis_microvolt_per_K": {"a": {"300 K": -65, "600 K": -47, "900 K": -39}, "c": {"300 K": 398, "600 K": 309, "900 K": 256}}, "undoped_conductivity_over_relaxation_time_1e18_per_ohm_m_s": {"300 K": 0.051, "600 K": 1.1, "900 K": 3.4}, "undoped_conductivity_over_relaxation_time_by_axis_1e18_per_ohm_m_s": {"a": {"300 K": 0.07, "600 K": 1.4, "900 K": 4.7}, "c": {"300 K": 0.013, "600 K": 0.28, "900 K": 0.98}}, "undoped_carriers_of_each_sign_per_cm3": {"300 K": 2e+17, "600 K": 5.2e+18, "900 K": 2.1e+19}, "fermi_level_below_the_valence_band_top_eV": {"300 K": [-0.1, -0.04, 0.03, 0.21], "600 K": [-0.17, -0.13, -0.01, 0.19], "900 K": [-0.2, -0.19, -0.07, 0.17]}, "conductivity_mass_in_electron_masses": {"300 K": [0.28, 0.28, 0.31, 0.58], "600 K": [0.37, 0.37, 0.4, 0.61], "900 K": [0.47, 0.47, 0.48, 0.64]}, "seebeck_mass_in_electron_masses": {"300 K": [1.3, 1.3, 1.3, 1.1], "600 K": [1.3, 1.3, 1.2, 1.4], "900 K": [1.4, 1.4, 1.4, 1.6]}, "highest_power_factor_over_relaxation_time_1e10_W_per_m_K2_s": {"300 K": 19, "600 K": 38, "900 K": 71}, "doping_at_that_power_factor_per_cm3": {"300 K": 8e+19, "600 K": 2e+20, "900 K": 1e+21}, "seebeck_coefficient_at_that_power_factor_microvolt_per_K": {"300 K": 166, "600 K": 162, "900 K": 128}, "gap_of_these_bands_eV": 0.23}, "structure": {"cell": {"a": 4.302, "c": 30.935}, "sites": [["Bi", "6c", 0, 0, 0.3931], ["Te", "6c", 0, 0, 0.2168], ["Se", "3a", 0, 0, 0]], "relaxed_in": "r²SCAN+rVV10", "starting_structure": "a calculated one from the Materials Project"}, "ground_state": {"method": "r²SCAN+rVV10", "program": "dft", "energy_above_hull_meV_per_atom": 0, "magnetic_order": "none"}, "notes_on_the_results": {"notes": ["The undoped crystal's own electrons and holes change the coefficient by 10 μV/K or more up to 10¹⁸ per cm³ at 300 K, up to 10¹⁹ at 600 K and up to 10²⁰ at 900 K, and the second set's often at heavier doping and lower temperature too. Those values, of which some even have their sign reversed, hang on the gap, and on giving electrons and holes the same relaxation time. r²SCAN usually makes a gap too narrow. HSE06 gives these bands a gap of 0.27 eV.", "The bands have a gap of 0.23 eV, against a gap of 0.57 eV without spin–orbit coupling.", "Within 0.3 eV of their top, the valence bands have maxima at a point near k = (0, 0.07, 0.86) (6 valleys). Here k is in the reciprocal axes of the conventional cell. Valleys with a barrier of under 15 meV between them count as one. Where two bands cross, the interpolation can make the crossing look like a valley.", "The sums count the calculated bands' states within 1.2 eV of the band edges, with BoltzTraP2's limit on the Fermi function's argument (fd._FD_XMAX) set to 60. For the second set, our script finds the mean squared velocity at each energy in bins of 0.005 meV, on up to eight randomly shifted k-meshes.", "BoltzTraP2 interpolated the bands from 2,384 k-points that symmetry leaves distinct, and misses further points near the edges by about 1 meV. The crystal's lattice planes lie up to 10.3 Å apart, so each k-point near a band edge was put on a line of 16 across the zone, at right angles to those planes. As a check, the sums were repeated with lines of half as many, and with a Fourier series that is smoother from one line to the next, and on a coarser mesh of the interpolated bands, each time with other random shifts. That changes the given tables of Seebeck coefficients and conductivities by 3% or less, with a coefficient's size taken as at least 86 μV/K and at most 500.", "The highest power factor is sought among the dopings of 10¹⁷ to 10²¹ per cm³ that give the coefficient the carriers' own sign, and leave the Fermi level within 0.5 eV of the gap. At 900 K it is still rising at one of those limits."]}, "run_times": {"this_property": ["r²SCAN single point, 2 runs (5 atoms): 3 s (64 k-points) and 6 s (338 k-points) on 4 vCPUs (AMD EPYC).", "r²SCAN single point with band energies, 2 runs (5 atoms, 147 k-points): 4 s (bands at 3 k-points) and 14 s (bands at 88 k-points) on 4 vCPUs.", "r²SCAN+SOC single point with band energies, 4 runs (5 atoms, 121 k-points): from 18 s (bands at 42 k-points) to 93 s (bands at 261 k-points) on 16 vCPUs, summing to 3.1 min.", "r²SCAN+SOC single point with band energies, 8 runs (5 atoms, 121 k-points): from 8.4 min (bands at 236 k-points) to 14 min (bands at 235 k-points) on 4 vCPUs (Intel Xeon), summing to 77 min.", "BoltzTraP2, band interpolation and Boltzmann transport, 2 runs (5 atoms, 6 bands, 2,384 irreducible k-points): 2.1 to 2.9 min each on 16 vCPUs (AMD EPYC).", "BoltzTraP2, band interpolation and Boltzmann transport, 2 runs (5 atoms, 6 bands): 74 s (2,384 irreducible k-points) and 1.7 min (1,340 irreducible k-points) on 4 vCPUs (AMD EPYC).", "BoltzTraP2, band interpolation and search for valleys (5 atoms, 6 bands, 505 irreducible k-points): 28 s on 4 vCPUs (AMD EPYC).", "Together these used 7.6 vCPU-hours."]}}